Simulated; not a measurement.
{"formula": "HgSnTeO6", "space_group": "P-31c", "property": "Bader charges", "method": {"name": "r²SCAN, with Bader's analysis of the density", "program": "our DFT code", "known_error": "In our tests on over 100 crystals, our DFT code's and VASP's mean charges of an element differed by 0.01 e in the median, and by about 0.3 e at most, in perchlorates, where our DFT code's match a calculation with all the electrons."}, "notes": ["A Bader charge is not an oxidation state: in a salt it's usually smaller, and in an alloy it also counts how the atoms share the space.", "Our own script averages the atoms' charges, and gives any maximum of the density on a bond between two like atoms of a non-metal or metalloid to those atoms.", "The values leave out spin–orbit coupling.", "The remaining notes are on the crystal's structure and ground state.", "The gap of an oxide of Zn, Cd, In or tetravalent Sn in r²SCAN is often half the real one."], "values": {"mean_charges_e": {"Hg": 1.25, "Sn": 2.58, "Te": 3.39, "O": -1.2}, "mean_basin_volumes_Å3": {"Hg": 18.4, "Sn": 10.1, "Te": 8.6, "O": 13.8}}, "structure": {"cell": {"a": 5.325, "c": 9.772}, "sites": [["Hg", "2b", 0, 0, 0], ["Sn", "2c", "1/3", "2/3", 0.25], ["Te", "2d", "2/3", "1/3", 0.25], ["O", "12i", 0.0184, 0.3792, 0.6395]], "relaxed_in": "r²SCAN", "starting_structure": "a calculated one from the Alexandria database"}, "ground_state": {"method": "r²SCAN", "program": "our DFT code", "energy_above_hull_meV_per_atom": 11, "magnetic_order": "none"}, "run_times": {"this_property": ["Our DFT code, r²SCAN single point with Bader charges (18 atoms, 196 k-points): 32 s on 4 vCPUs (Intel Xeon)."]}}